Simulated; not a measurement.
{"formula": "In6Sn5", "space_group": "C2/m", "property": "optical response and colour of a metal", "method": {"name": "r²SCAN", "program": "dft", "known_error": "In our tests on 21 metals, its reflectance near 633 nm missed the measured one by 4 percentage points in the median, but by 19 to 28 in copper, TiN and AuAl₂, and in an earlier test by 38 in VN."}, "notes": ["The spectrum is that of independent particles, without local fields or spin–orbit coupling. The free electrons' damping isn't calculated, but taken as 0.1 eV. The transitions between bands are smeared by 0.1 eV, and their lifetimes, which would smooth peaks and dips, are left out.", "A reflectance is a flat surface's at normal incidence, and the colour is that of its mirror reflection in daylight. They and ε are means over polarisations. The film is free-standing and has that mean ε, and the sunlight is AM1.5G. The sphere is far smaller than the wavelength, and a value for a range is a mean over photon energy.", "The lowest plasmon is taken as the first energy at which ε₁ rises through zero with an ε₂ under 2, or under 5 if that zero is sharp. The strongest peak of energy loss can lie far higher. Over 8 eV ε₁ often grazes zero, so the plasmon can be many eV wide, and another zero could have counted. Its energy hasn't been tested against measurement.", "The remaining notes are on the crystal's structure and ground state.", "r²SCAN puts grey tin, the reference for Sn, about 0.1 eV per atom too far below white tin, the metal (against the real difference in Mehl et al., arXiv:2010.07168). So a metal's formation energy can be about 0.1 eV too high for each Sn atom, as our fit to measured intermetallics also finds, with a wide scatter. That changes its energy above the hull only where elemental Sn is a competing phase."], "caution": "The crystal's structure or ground state is in some doubt; see the notes after the results.", "values": {"unscreened_plasma_energy_of_free_electrons_eV": 6.08, "least_unscreened_plasma_energy_over_polarisations_eV": 5.26, "polarisation_of_plasmon_and_onset": "in the direction in which the crystal conducts best", "lowest_plasmon_eV": 12.1, "interband_onset_eV": null, "reflectance_percent": {"450 nm": 82, "550 nm": 82, "633 nm": 83, "650 nm": 83}, "permittivity_at_633_nm": {"ε1": -33, "ε2": 24}, "interband_ε2": {"0.5 eV": 183, "0.75 eV": 110, "1 eV": 76, "1.25 eV": 58, "1.5 eV": 43, "2 eV": 22, "3 eV": 8.3, "5 eV": 2.1}, "plasmonic_quality_−ε1/ε2_at_633_nm": 1.4, "colour_CIELAB": {"L*": 93, "a*": 0, "b*": 0, "C*": 0}, "sunlight_absorbed_by_an_opaque_piece_percent": 17, "daylight_through_a_10_nm_film_percent": 14, "width_of_hyperbolic_range_eV": 0.0, "absorption_of_a_small_sphere_in_water_um2_per_um3": {"400 to 700 nm": 6.2, "700 to 1350 nm": 1.6}, "mean_interband_ε2_from_800_to_2500_nm": 86}, "structure": {"cell": {"a": 6.551, "b": 11.369, "c": 9.263, "beta": 118.35}, "sites": [["In", "4i", 0.4788, 0, 0.7768], ["In", "8j", 0.0225, 0.1383, 0.7061], ["Sn", "2a", 0, 0, 0], ["Sn", "4g", 0, 0.278, 0], ["Sn", "4h", 0, 0.3551, 0.5]], "relaxed_in": "r²SCAN", "starting_structure": "a calculated one from the Alexandria database"}, "ground_state": {"method": "r²SCAN", "program": "dft", "energy_above_hull_meV_per_atom": 84, "magnetic_order": "none"}, "notes_on_the_results": {"notes": ["The free electrons' plasma energy is 6.08 eV (6.5 along b, 6.4 at 9° from a and 5.3 nearly perpendicular to the ab plane). The plasmon is given for light polarised in the direction in which the crystal conducts best. With the transitions between bands, the lowest plasmon lies at 12.10 eV, where that polarisation's ε₁ rises through zero and ε₂, with the free electrons' part, is 0.17.", "For light polarised in the direction in which the crystal conducts best, the ε₂ of the transitions between bands is already over 1 at 0.3 eV, the lowest energy that is looked at, so no onset is given. A clear window, in which it stays under 1 just above the plasmon, is looked for only where the plasmon lies under 5 eV.", "At 633 nm, depending on the polarisation, the reflectance runs from 78 to 86%, a contrast of 8 points.", "The absorption of a small sphere of it in water has no strong, clear peak between 0.5 and 5 eV, but rises to 107 μm² per μm³ by 5 eV. The sphere's plasmon needs ε₁ near −3.5 and a small ε₂.", "The remaining notes are on the crystal's structure and ground state.", "The crystal's relaxation moved far from the starting structure."]}, "run_times": {"this_property": ["r²SCAN single point with independent-particle optics (11 atoms, 245 k-points, 160 bands, k·p interpolation between the k-points): 36 s on 16 vCPUs (AMD EPYC)."]}}